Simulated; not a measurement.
{"formula": "TiPO4", "space_group": "Cmcm", "property": "orbital make-up of the electronic states", "method": {"name": "r²SCAN+U (U = 1.4 eV on Ti), with Löwdin's projections of the states", "program": "our DFT code", "known_error": "In our tests on eleven compounds of Cr to Ni, VASP's U, which acts on other orbitals than our DFT code's, gave the d states 1 to 9 points more of the valence edge, in one made the lowest empty state another band's, and moved the d states' centre up by up to 0.4 eV and the anion's p down by up to 0.6 in the five where those were compared, while another choice of orbitals often changes a share by 10 to 60% of itself."}, "notes": ["Our DFT code projects the states on free atoms' orbitals, made orthogonal by Löwdin's method, and our own script averages over energy, so counts and shares are approximate.", "A shell's centre is the mean energy of the middle 80% of its filled states, over all its element's atoms, and its marks are the means around their 10% and 90% points. Its count includes its share of the bonds, so a formally empty shell has one too.", "What a shell has below the lowest energy that is counted, as in the 2s bands of N, O and F, is left out, so its count can be short.", "Energies are from the valence-band top, and states are counted down to −12 eV. A shell may have gaps between its marks, so its centre is a mean and needn't be a level. Weight in a distant band can pull a mark far out, and the centre too.", "The U lowers the filled states of the shell that it acts on and raises the empty ones, so these figures depend on its size.", "The shares of the highest filled and the lowest empty state are means over any states that are degenerate with them. Those within 0.3 eV can differ, since a flatter band nearby can outweigh that state.", "The rest of the states lies in shells that aren't named, such as most elements' outer s, or in no orbital, as between the atoms. Most metals' empty p shells aren't projected on, so their neighbours' counts and shares take in part of that weight.", "The remaining notes are on the crystal's structure and ground state.", "r²SCAN+U can choose the wrong magnetic order, or give one to a crystal that really has none.", "A U can give moments to a compound with one d electron that really has none, as it does the metal SrVO₃, and VO₂, whose ions really pair."], "caution": "The crystal's structure or ground state is in some doubt; see the notes after the results.", "values": {"filled_shells": {"Ti 3d": {"electrons_per_atom": 2.1, "centre_eV": -2.89, "lower_mark_eV": -7.8, "upper_mark_eV": 0.0}, "P 3p": {"electrons_per_atom": 1.0, "centre_eV": -7.14, "lower_mark_eV": -7.9, "upper_mark_eV": -4.6}, "O 2p": {"electrons_per_atom": 5.0, "centre_eV": -4.83, "lower_mark_eV": -8.2, "upper_mark_eV": -2.6}}, "shares_within_0.3_eV_of_the_valence_band_top_percent": {"Ti 3d": 89, "O 2p": 9, "P 3p": 1, "the rest": 2}, "shares_within_0.3_eV_of_the_conduction_band_bottom_percent": {"Ti 3d": 88, "O 2p": 8, "P 3p": 1, "the rest": 3}, "shares_of_the_highest_filled_state_percent": {"Ti 3d": 87, "O 2p": 10, "P 3p": 1, "the rest": 2}, "shares_of_the_lowest_empty_state_percent": {"Ti 3d": 88, "O 2p": 5, "P 3p": 3, "the rest": 5}}, "structure": {"cell": {"a": 5.304, "b": 7.935, "c": 6.434}, "sites": [["Ti", "4a", 0, 0, 0], ["P", "4c", 0, 0.3494, 0.25], ["O", "8f", 0, 0.2423, 0.0541], ["O", "8g", 0.2411, 0.4616, 0.25]], "relaxed_in": "r²SCAN+U (U = 1.4 eV on Ti)", "starting_structure": "a calculated one from the Open Quantum Materials Database"}, "ground_state": {"method": "r²SCAN+U", "program": "our DFT code", "energy_above_hull_meV_per_atom": 0, "magnetic_order": "antiferromagnetic"}, "notes_on_the_results": {"notes": ["The remaining notes are on the crystal's structure and ground state.", "The crystal's relaxation began in space group Pnma with 48 atoms in the primitive cell, and ended within 0.03 Å of the higher symmetry of space group Cmcm.", "The electrons with a U may settle in several states, and this is the lowest that a search found in this cell."]}, "run_times": {"this_property": ["Our DFT code, r²SCAN+U single point with density of states (48 atoms, 48 k-points, 378-point k-mesh for the density of states, spin-polarised): 2.0 min on 16 vCPUs (AMD EPYC)."]}}